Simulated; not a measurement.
{"formula": "Ba2MgC6O6N6", "space_group": "R-3", "property": "Seebeck coefficient against doping and temperature", "of": {"carriers": "holes"}, "method": {"name": "Boltzmann equation at a constant relaxation time, on r²SCAN's bands with spin–orbit coupling", "program": "The DFT code and BoltzTraP2 26.3.1"}, "notes": ["BoltzTraP2 interpolated the bands from 110 k-points that symmetry leaves distinct, and misses further points near the edges by about 4 meV.", "Each mass is that of one parabolic band with as many holes and the same conductivity or Seebeck coefficient.", "The values without an axis are for grains of all orientations side by side.", "While one sign of carrier conducts, the coefficient depends on how the relaxation time changes with energy, and not on its length. The second set of values has scattering in proportion to the density of states, which in doped crystals missed measurements by more, nearly always falling short, and sometimes had the wrong sign.", "Doping only moves the Fermi level in the static crystal's bands, which is crude at 10²¹ per cm³. Phonon drag and polarons are left out, and whether the crystal can be so doped or so heated isn't calculated.", "The remaining notes are on the crystal's structure and ground state.", "The gap in r²SCAN is typically 20 to 30% too narrow, by our tests."], "caution": "Some of these results are doubtful; see the notes after them.", "values": {"net_doping_per_cm3": [1e+18, 1e+19, 1e+20, 1e+21], "seebeck_coefficient_microvolt_per_K": {"300 K": [790, 592, 393, 194], "600 K": [840, 642, 444, 245], "900 K": [862, 664, 466, 266]}, "seebeck_coefficient_with_scattering_by_density_of_states_microvolt_per_K": {"300 K": [782, 584, 387, 198], "600 K": [857, 659, 460, 264], "900 K": [877, 679, 480, 281]}, "seebeck_coefficient_by_axis_microvolt_per_K": {"a": {"300 K": [794, 595, 396, 196], "600 K": [842, 643, 445, 246], "900 K": [865, 666, 468, 268]}, "c": {"300 K": [780, 581, 383, 186], "600 K": [836, 638, 440, 241], "900 K": [856, 658, 459, 259]}}, "conductivity_over_relaxation_time_1e18_per_ohm_m_s": {"300 K": [0.0028, 0.028, 0.27, 2.6], "600 K": [0.0021, 0.021, 0.21, 2.1], "900 K": [0.0018, 0.018, 0.18, 1.8]}, "conductivity_over_relaxation_time_by_axis_1e18_per_ohm_m_s": {"a": {"300 K": [0.0031, 0.031, 0.3, 2.9], "600 K": [0.0024, 0.024, 0.24, 2.3], "900 K": [0.0021, 0.021, 0.21, 2.0]}, "c": {"300 K": [0.0022, 0.022, 0.22, 1.9], "600 K": [0.0016, 0.016, 0.16, 1.5], "900 K": [0.0014, 0.013, 0.13, 1.3]}}, "fermi_level_below_the_valence_band_top_eV": {"300 K": [-0.19, -0.13, -0.07, 0.0], "600 K": [-0.42, -0.3, -0.18, -0.05], "900 K": [-0.66, -0.48, -0.3, -0.11]}, "conductivity_mass_in_electron_masses": {"300 K": [10, 10, 10, 11], "600 K": [13, 13, 13, 14], "900 K": [15, 15, 15, 16]}, "seebeck_mass_in_electron_masses": {"300 K": [9.9, 9.9, 9.9, 9.1], "600 K": [7.3, 7.3, 7.3, 7.0], "900 K": [5.8, 5.8, 5.8, 5.6]}, "highest_power_factor_over_relaxation_time_1e10_W_per_m_K2_s": {"300 K": 9.7, "600 K": 12, "900 K": 13}, "doping_at_that_power_factor_per_cm3": {"300 K": 1e+21, "600 K": 1e+21, "900 K": 1e+21}, "seebeck_coefficient_at_that_power_factor_microvolt_per_K": {"300 K": 194, "600 K": 245, "900 K": 266}, "gap_of_these_bands_eV": 4.75}, "structure": {"cell": {"a": 6.986, "c": 16.975}, "sites": [["Ba", "6c", 0, 0, 0.216], ["Mg", "3a", 0, 0, 0], ["C", "18f", 0.0583, 0.2121, 0.5896], ["O", "18f", 0.0265, 0.7772, 0.0778], ["N", "18f", 0.0595, 0.219, 0.4101]], "relaxed_in": "r²SCAN", "starting_structure": "a measured one from the Crystallography Open Database"}, "ground_state": {"method": "r²SCAN", "program": "dft", "energy_above_hull_meV_per_atom": 2, "magnetic_order": "none"}, "notes_on_the_results": {"notes": ["The holes are so heavy that they may hop rather than move in bands, which the calculation assumes.", "The bands have a gap of 4.75 eV, against a gap of 4.75 eV without spin–orbit coupling.", "Within 0.3 eV of their top, the valence bands have maxima at the zone-boundary point k = (0, 0.5, 1) (3 valleys) and at a point near k = (0.26, 0.04, 1.22) (one valley, 0.09 eV lower). Here k is in the reciprocal axes of the conventional cell. Valleys with a barrier of under 15 meV between them count as one.", "The highest power factor is sought among the dopings of 10¹⁷ to 10²¹ per cm³ that give the coefficient the carriers' own sign, and leave the Fermi level within 0.5 eV of the gap. At 300, 600 and 900 K it is still rising at one of those limits."], "on_the_method": {"known_error": "In our only tests with gaps over 1 eV in r²SCAN, on three oxides and TiCoSb, whose gaps reach 2.2 eV, it fell short of all 14 measured coefficients, typically by a third."}}, "run_times": {"this_property": ["r²SCAN+SOC single point with band energies, 2 runs (21 atoms, 50 k-points): 20 s (bands at 30 k-points) and 41 s (bands at 112 k-points) on 16 vCPUs (AMD EPYC).", "BoltzTraP2, band interpolation and Boltzmann transport (21 atoms, 15 bands, 110 irreducible k-points): 9 s on 4 vCPUs (AMD EPYC).", "BoltzTraP2, band interpolation and search for valleys (21 atoms, 15 bands, 110 irreducible k-points): 3 s on 4 vCPUs (AMD EPYC).", "Together these used 17 vCPU-minutes."]}}